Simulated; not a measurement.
{"formula": "Sr6Mg23", "space_group": "Fm-3m", "property": "surface energy and work function", "of": {"face": "(1 1 0)", "terminations": ["half a plane of Mg, with 2 Sr at 0.61 Å beneath it as cut", "half a plane of Mg, with Sr2Mg11 at 1.58 Å beneath it as cut"]}, "method": {"name": "r²SCAN on a slab", "program": "dft", "known_error": "In our r²SCAN tests, work functions were 0.2 eV too low on average and up to 0.7 (37 faces of 16 crystals), and five elements' mean surface energies within 21% of measurement; compounds' are untested."}, "notes": ["The surface stress is rough: in our test on one face of a metal, it went from 0.8 to 1.9 N/m with the mesh and the thickness.", "The cut leaves half of one plane on each side, and a face that ends in a whole plane can have very different values.", "The cut breaks 18.5 Mg–Mg (3.05 to 3.64 Å), 14.7 Sr–Mg (3.61 to 3.78 Å) and 3.8 Sr–Sr (4.37 Å) bonds per nm², for the two new faces together.", "The slab's two sides differ, so its energy and stress are their means, and any pair of numbers is in the order of the terminations.", "The slab is bare and stoichiometric. A learned potential (PET-OMat) chose its cut and starting positions, from which r²SCAN relaxed it, with its middle held. A reconstruction may have been missed, and no other thickness was tried."], "caution": "The crystal's structure or ground state is in some doubt; see the notes after the results.", "values": {"mean_surface_energy_J_per_m2": 0.69, "work_function_eV": [3.17, 3.42], "mean_tensile_surface_stress_averaged_over_directions_N_per_m": 0.4, "outer_atoms_move_out_from_slab_middle_A": [{"Mg": -0.15}, {"Mg": -0.14}]}, "structure": {"cell": {"a": 14.894}, "sites": [["Sr", "24e", 0.2925, 0, 0], ["Mg", "4a", 0, 0, 0], ["Mg", "24d", 0, 0.25, 0.25], ["Mg", "32f", 0.1223, 0.1223, 0.1223], ["Mg", "32f", 0.3248, 0.3248, 0.3248]], "relaxed_in": "r²SCAN", "starting_structure": "a measured one from the Crystallography Open Database", "slab": {"atoms": 58, "thickness_A": 10.5, "surface_cell": {"a": 10.53, "b": 14.89, "gamma": 90.0}}}, "ground_state": {"method": "r²SCAN", "program": "dft", "energy_above_hull_meV_per_atom": 0, "magnetic_order": "none"}, "notes_on_the_results": {"notes": ["Another cut of this face gives 0.69 J/m², as the mean of its two sides.", "Another cut of this face gives 0.79 J/m².", "The remaining notes are on the crystal's structure and ground state.", "The crystal's relaxation moved far from the starting structure."]}, "run_times": {"this_property": ["The learned potential PET-OMat, first guess at the structure, which DFT may not use (29 atoms): 7 s on 4 vCPUs (Intel Xeon).", "The learned potential PET-OMat, screening and relaxations of candidate slabs, 4 runs: from 37 s (at most 112 atoms, 1 face) to 2.1 min (at most 200 atoms, 4 faces) on 16 vCPUs (AMD EPYC), summing to 5.1 min.", "r²SCAN relaxation in a fixed cell, 2 runs (58 atoms, 16 k-points, cell with vacuum): 5 s (5 steps) and 6 s (4 steps) on one H100 GPU.", "r²SCAN relaxation in a fixed cell, 5 runs (58 atoms, cell with vacuum): from 26 s (16 k-points, 4 steps) to 89 s (12 k-points, 4 steps) on 16 vCPUs, summing to 6.0 min.", "r²SCAN single point, 6 runs: from 2.0 min (58 atoms, 36 k-points, cell with vacuum) to 5.1 min (29 atoms, 312 k-points) on 4 vCPUs, summing to 23 min.", "r²SCAN single point, 4 runs (58 atoms, cell with vacuum): from 74 s (36 k-points) to 99 s (24 k-points) on 16 vCPUs (AMD EPYC), summing to 5.5 min.", "Together these used 6.0 vCPU-hours and 11 s of an H100.", "These runs were for 7 cuts of its faces together."]}}